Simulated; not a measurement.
{"formula": "V6FeRh", "space_group": "Cmmm", "property": "electric field gradients and quadrupole couplings", "method": {"name": "r²SCAN", "program": "dft", "known_error": "In our tests on 74 crystals, none a known magnet or with a U, 83 quadrupole couplings lay typically 10% from the measured ones, but small ones can be far off, and in four salts with nearly degenerate d orbitals Fe's Mössbauer splittings were mostly 1.6 to 3 times too large."}, "notes": ["The gradients are for atoms at rest. Vzz is the tensor's principal value of largest size. A coupling is the size of eQVzz/h, for the isotope's tabulated quadrupole moment Q (Stone, IAEA, INDC(NDS)-0833, 2021). A site's number counts its element's sites in the structure's order.", "The gradients are those of the magnetic state, whose order, uneven filling of the orbitals or slight distortion can give a site a gradient or an asymmetry that the structure's symmetry forbids. Where it makes a site's atoms differ, the largest is given. An NQR line leaves out the hyperfine field of that order, which would split it.", "The remaining notes are on the crystal's structure and ground state.", "r²SCAN puts the magnetic metals Cr, Fe and Co too low in energy beside many of their compounds, so one that has been made can seem unstable, most of all where that element is among its competing phases.", "r²SCAN can give a metal moments that are too large, or that the real one lacks, and can choose the wrong order."], "caution": "Some of these results are doubtful; see the notes after them.", "structure": {"cell": {"a": 5.942, "b": 8.375, "c": 4.165}, "sites": [["V", "4e", 0.25, 0.25, 0], ["V", "4h", 0.2427, 0, 0.5], ["V", "4j", 0, 0.2482, 0.5], ["Fe", "2a", 0, 0, 0], ["Rh", "2b", 0.5, 0, 0]], "relaxed_in": "r²SCAN", "starting_structure": "a calculated one from the Alexandria database"}, "values": {"sites": {"V1": {"Vzz_1e21_V_per_m2": 0.96, "asymmetry": 0.26, "Vzz_axis": "at 87° to its shortest bond (to V)", "isotope": "51V", "quadrupole_coupling_size_MHz": 1.21, "highest_NQR_line_MHz": 0.257}, "V2": {"Vzz_1e21_V_per_m2": 1.03, "asymmetry": 0.27, "Vzz_axis": "along c", "isotope": "51V", "quadrupole_coupling_size_MHz": 1.29, "highest_NQR_line_MHz": 0.275}, "V3": {"Vzz_1e21_V_per_m2": -3.13, "asymmetry": 0.03, "Vzz_axis": "along a", "isotope": "51V", "quadrupole_coupling_size_MHz": 3.93, "highest_NQR_line_MHz": 0.842}, "Fe": {"Vzz_1e21_V_per_m2": 3.91, "asymmetry": 0.18}, "Rh": {"Vzz_1e21_V_per_m2": 8.06, "asymmetry": 0.12}}}, "ground_state": {"method": "r²SCAN", "program": "dft", "energy_above_hull_meV_per_atom": 42, "magnetic_order": "ferrimagnetic"}, "notes_on_the_results": {"notes": ["By Löwdin's projections, V1's d orbitals hold 3.96 electrons, and dxy + dx²−y² − (dxz + dyz)/2 − dz² is +0.25, with z along the axis of Vzz; V2's d orbitals hold 3.96 electrons, and dxy + dx²−y² − (dxz + dyz)/2 − dz² is +0.23, with z along the axis of Vzz; V3's d orbitals hold 4.09 electrons, and dxy + dx²−y² − (dxz + dyz)/2 − dz² is −0.01, with z along the axis of Vzz. These counts move charge from anions to cations, so they compare only between sites with like neighbours, and to about 0.03 electron. A positive imbalance makes Vzz more positive, but uneven p orbitals, which aren't counted, often outweigh it.", "At Fe and Rh, a coarser mesh of k-points may change the gradient by up to a quarter, or by 0.04 × 10²¹ V/m² where it is small."]}, "run_times": {"this_property": ["r²SCAN single point with electric field gradients, 2 runs (8 atoms, spin-polarised): 90 s (1,936 k-points) and 3.0 min (3,920 k-points) on 16 vCPUs (AMD EPYC).", "r²SCAN single point (8 atoms, 840 k-points, spin-polarised): 51 s on 16 vCPUs (AMD EPYC).", "Together these used 85 vCPU-minutes."]}}